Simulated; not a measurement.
{"capacitor": "A film of tetragonal (P4mm) PbZr₀.₅Ti₀.₅O₃ (001), 17 cation planes thick, ending in PbO, at the polar bulk's lattice, between Ir-ended IrAl(001) electrodes", "model": "It's a periodic stack at 0 K, which starts as one domain with abrupt, coherent interfaces, though the search may move their outermost anions. One slab of the electrode joins the film's top to the next image's bottom, which shorts the capacitor. The cell's area is 31.8 Å², each plane has 2 of the film's cations, and the electrodes are strained onto it. The alloy is one ordered arrangement, with the same composition in every layer, so its gap can differ from a random alloy's. All but three planes at each face of the film move sideways as one, so in its middle the octahedra can't tilt, nor the film polarise in its plane. Each electrode is centred on the fourfold axis of a simple perovskite's cell, and the stack is held to whatever symmetry it has.", "method": "Plane-wave PAW DFT in VASP 6.6.1 at 520 eV, with 3 irreducible k-points, Gaussian smearing of 0.15 eV and no spin. For each face the learned potential PET-MAD proposed structures, from the registries that keep a simple perovskite's fourfold axis, at one orientation of the electrode. The whole stack's atoms and its third cell vector were then relaxed in r²SCAN+rVV10, with PET-MAD proposing the steps. Every other method is a single point on that structure. A barrier is the distance from the Fermi level to the film's band edge, extrapolated to its outermost cations along the straight line of the electrostatic potential at its middle's atoms, whose slope is the field. In a polar (001) fluorite that line is fitted with a tail from each face, which falls to 31% a plane, so its field is the one that the middle would have without the faces' distortions. r²SCAN+rVV10's edges are those of a crystal that repeats the film's middle, on a Γ-centred mesh and without spin–orbit coupling. Each other method's edges are those, moved by its difference from r²SCAN+rVV10 in the bulk. r²SCAN+rVV10, PBEsol, LDA and RPBE, whose gaps are too small, are each self-consistent in the whole stack, as is TASK, whose gap is wider. The values with HSE06's edges keep r²SCAN+rVV10's potential and Fermi level in the stack. HSE06's shift of the bulk's edges is calculated with the PAW file Pb_d, and everything else with Pb_d_GW. The polarisation is the Berry phase of the crystal that repeats the middle, and the displacement field adds the electrons' response to the film's field, by PBEsol's optical permittivity. A layer's offset is null where it lacks a fifth or more of the bulk's anions. A contact is a pair within 1.2 times the sum of its covalent radii, and isn't a bond where anions lie between two metals.", "known_errors": "These ideal interfaces miss our marks against measured ones, which are rough, oxidised and full of defects. Our 52 barriers with HSE06's edges are a mean of 0.6 eV (28%) off, counting three that we couldn't calculate as wholly wrong, and their changes between electrodes 0.47 eV (94%), with 71% of signs right. In GaN the Fermi level always came out too near the valence band, by up to 1.2 eV. In our own tests, HSE06 in the whole stack differed from its edges alone by a mean of 0.15 eV, and by up to 0.7 (25%). An electrode twice as thick moved two stacks' barriers by up to 0.07 eV (3%), and Quantum ESPRESSO matched VASP's PBEsol barriers to a mean of 0.01 eV (under 1%). The barriers' changes on switching also miss our mark. Eight are a mean of 0.7 eV (130%) from measured ones, which is worse than guessing no change. SrRuO₃'s screening length on BaTiO₃ is 2.1 and 3.4 times two measured ones. An electrode twice as thick moved two stacks' changes by 0.05 eV (14 and 10%). Faces of nearly the same energy can have very different barriers, and the search can miss a lower one. Between HfO₂, Hf₀.₅Zr₀.₅O₂ and ZrO₂ on one electrode, beyond the usual shift between those films, 30% of the barriers differed by over 0.25 eV (14% of their mean), and the worst by 2.5 eV, which can reverse the change on switching. So such a difference may come from the face that was found, and not from the film or electrode.", "numerical_checks": "The relaxation took 8 DFT points, and left a largest force of 0.020 eV/Å. A single point with spin ended with moments of up to 0.19 µB, on Ir, and an energy 0.007 eV a cell lower. A finer k-mesh moves PBEsol's barriers by up to 0.006 eV (0.2% of its gap), and the voltage across the film from 0.049 to 0.048 V (by 2%). Spin moves r²SCAN+rVV10's barriers by up to 0.022 eV (0.8% of its gap), and the voltage across the film from 0.184 to 0.163 V (by 12%).", "doubts": ["The electrode is strained by up to 5.7%."], "the_film's_bulk": {"lattice": "stress-free", "atoms_in_its_cell": 10, "that_cell's_r²SCAN+rVV10_edges_A": [5.64, 5.64, 4.257], "angles_deg": [90.0, 90.0, 90.0], "gaps_eV": {"r²SCAN+rVV10": 2.8, "PBEsol": 2.39, "LDA": 2.34, "RPBE": 2.49, "TASK": 3.41, "HSE06": 3.51}, "the_polar_phase's_r²SCAN+rVV10_polarisation_across_the_film_uC_per_cm2": 84.5, "its_PBEsol_optical_permittivity": 6.25}, "the_electrodes": {"crystal": "CsCl-type IrAl", "face": "Ir-ended IrAl(001)", "r²SCAN+rVV10_bulk_a_b_c_A": [2.99, 2.99, 2.99], "principal_strains_to_fit_the_film_percent": [-5.7, -5.7], "atomic_planes": 7, "atoms_in_its_first_plane": {"Ir": 4}}, "on_switching": {"about": "The downward state is the upward one inverted. Each electrode keeps one registry in both polarities, but its bonding can change. Symmetry holds its faces, which may be at a saddle point. The effective screening length is ε₀ times the barrier's change over the displacement field's, and is negative where that bonding outweighs the imperfect screening.", "either_electrode": {"electron_barrier_with_the_polarisation_pointing_away_less_towards_it_eV": {"r²SCAN+rVV10": -0.18, "PBEsol": -0.05, "LDA": -0.02, "RPBE": -0.07, "TASK": -0.17, "the_methods_agree_in_sign": "too close to tell", "PBEsol_on_a_finer_k-mesh": -0.05, "r²SCAN+rVV10_with_spin": -0.16}, "r²SCAN+rVV10_effective_screening_length_A": -0.009}}, "polarised_upwards": {"outcome": "It stays polar, with 102% of the bulk's polarisation across its middle.", "between_the_outermost_cation_planes_A": 33.9, "barriers_at_the_bottom_and_top_eV": {"HSE06's edges on r²SCAN+rVV10's line-up": {"for_electrons": [1.44, 1.62], "for_holes": [2.07, 1.89]}, "r²SCAN+rVV10": {"for_electrons": [1.13, 1.32], "for_holes": [1.66, 1.48]}, "PBEsol": {"for_electrons": [1.0, 1.05], "for_holes": [1.38, 1.33]}, "LDA": {"for_electrons": [0.97, 0.98], "for_holes": [1.37, 1.35]}, "RPBE": {"for_electrons": [1.03, 1.1], "for_holes": [1.45, 1.39]}, "TASK": {"for_electrons": [1.35, 1.52], "for_holes": [2.06, 1.88]}, "PBEsol_on_a_finer_k-mesh": {"for_electrons": [1.01, 1.06], "for_holes": [1.38, 1.33]}, "r²SCAN+rVV10_with_spin": {"for_electrons": [1.16, 1.32], "for_holes": [1.64, 1.48]}}, "upward_field_in_the_film_MV_per_cm": {"r²SCAN+rVV10": 0.5, "PBEsol": 0.1, "LDA": 0.0, "RPBE": 0.2, "TASK": 0.5}, "r²SCAN+rVV10_in_the_middle": {"upward_polarisation_of_its_structure_at_no_field_uC_per_cm2": 85.8, "upward_displacement_field_uC_per_cm2": 86.1, "strain_across_the_film_percent": 0.2}, "r²SCAN+rVV10_cation_planes_from_the_bottom": {"height_A": [0.0, 1.84, 4.2, 6.1, 8.46, 10.36, 12.72, 14.63, 16.99, 18.9, 21.25, 23.16, 25.51, 27.42, 29.76, 31.69, 33.9], "cations'_offset_above_their_layer's_anions_A": [0.55, 0.33, 0.49, 0.36, 0.49, 0.36, 0.49, 0.37, 0.49, 0.37, 0.49, 0.36, 0.49, 0.37, 0.48, 0.39, 0.33], "that_offset_in_the_bulk_A": [0.48, 0.36, 0.48, 0.36, 0.48, 0.36, 0.48, 0.36, 0.48, 0.36, 0.48, 0.36, 0.48, 0.36, 0.48, 0.36, 0.48], "states_at_the_Fermi_level_per_eV_and_cation": [0.13, 0.026, 0.0069, 0.00077, 0.00038, 2.1e-05, 3e-05, 1e-06, 2.5e-06, 1.4e-06, 9.2e-07, 2.5e-05, 1.3e-05, 0.00059, 0.00076, 0.013, 0.044], "cations'_mean_Bader_charge_e": [1.38, 2.45, 1.4, 2.45, 1.4, 2.45, 1.4, 2.45, 1.4, 2.45, 1.4, 2.45, 1.4, 2.45, 1.4, 2.45, 1.02]}, "r²SCAN+rVV10_interfaces": {"bottom": {"outermost_cations_to_the_electrode's_first_plane_A": 2.58, "that_plane's_buckling_A": 0.17, "outermost_non-metals'_heights_beyond_those_cations_A": {"O": [0.51, 0.59]}, "contacts_from_the_film_to_the_electrode": [{"pair": "O–Ir", "per_nm2": 6.3, "shortest_and_mean_A": [1.92, 1.95]}, {"pair": "Pb–Ir", "per_nm2": 6.3, "shortest_and_mean_A": [2.66, 2.66]}], "Bader_charge_of_the_electrode's_nearer_half_e_per_nm2": 1.71, "outermost_non-metals'_mean_Bader_charges_e": {"O": -1.09}, "search": "Of 8 structures relaxed on PET-MAD, no other was distinct and low enough to try in DFT."}, "top": {"outermost_cations_to_the_electrode's_first_plane_A": 2.62, "that_plane's_buckling_A": 0.02, "outermost_non-metals'_heights_beyond_those_cations_A": {"O": [-0.44, -0.21]}, "contacts_from_the_film_to_the_electrode": [{"pair": "Pb–Ir", "per_nm2": 6.3, "shortest_and_mean_A": [2.63, 2.63]}], "Bader_charge_of_the_electrode's_nearer_half_e_per_nm2": -1.65, "outermost_non-metals'_mean_Bader_charges_e": {"O": -1.2}, "search": "Of 8 structures relaxed on PET-MAD, no other was distinct and low enough to try in DFT."}}, "r²SCAN+rVV10_structure": {"formula": "O50Pb18Ti8Zr8Ir16Al12", "cell_A": [[5.64, 0.0, 0.0], [0.0, 5.64, 0.0], [0.0, 0.0, 48.578]], "only_these_atoms_are_printed": "those from 0.7 Å inside the outermost cations' planes to 3.7 Å outside", "atoms_x_y_z_A": "Ir 0.00 0.00 -2.66; Ir 2.82 2.82 -2.66; Ir 0.00 2.82 -2.51; Ir 2.82 0.00 -2.49; O 0.00 2.82 -0.59; O 2.82 0.00 -0.51; Pb 0.00 0.00 0.00; Pb 2.82 2.82 0.00; O 0.00 2.82 33.46; O 2.82 0.00 33.69; Pb 0.00 0.00 33.90; Pb 2.82 2.82 33.90; Ir 2.82 0.00 36.51; Ir 0.00 0.00 36.53; Ir 0.00 2.82 36.53; Ir 2.82 2.82 36.53"}}, "run_times": ["r²SCAN+rVV10 relaxation of the film's bulk crystal in VASP (10 atoms): 1,257 s on 32 vCPUs (AMD EPYC).", "r²SCAN+rVV10, PBEsol, LDA, RPBE, TASK band edges of the film's bulk crystal in VASP (10 atoms): 85 s on 32 vCPUs (Intel Xeon).", "r²SCAN+rVV10, HSE06 band edges of the film's bulk crystal in VASP (10 atoms): 693 s on 32 vCPUs (Intel Xeon).", "r²SCAN+rVV10 Berry phases and PBEsol optical permittivity of the film's bulk crystal in VASP (10 atoms): 936 s on 32 vCPUs (AMD EPYC).", "r²SCAN+rVV10 relaxation of an electrode's bulk crystal in VASP (2 atoms): 121 s on 16 vCPUs (AMD EPYC).", "search for an interface's structure with the learned potential PET-MAD, 2 runs (62 atoms): 47 to 49 s each on 8 vCPUs (AMD EPYC).", "first relaxation of a capacitor with the learned potential PET-MAD (112 atoms): 14 s on 8 vCPUs (AMD EPYC).", "r²SCAN+rVV10 relaxation of a capacitor in VASP, with steps from PET-MAD (112 atoms): 3,929 s on 32 vCPUs (AMD EPYC).", "r²SCAN+rVV10 single point of a capacitor in VASP, with Bader charges by critic2 (112 atoms): 773 s on 32 vCPUs (AMD EPYC).", "PBEsol, LDA, RPBE single points of a capacitor in VASP (112 atoms): 1,091 s on 32 vCPUs (AMD EPYC).", "PBEsol single point of a capacitor in VASP (112 atoms): 816 s on 32 vCPUs (AMD EPYC).", "r²SCAN+rVV10 single point of a capacitor with spin in VASP (112 atoms): 2,033 s on 32 vCPUs (Intel Xeon).", "TASK single point of a capacitor in VASP (112 atoms): 875 s on 32 vCPUs (AMD EPYC).", "r²SCAN+rVV10 band edges and Berry phase of a crystal that repeats the film's middle in VASP (10 atoms): 86 s on 32 vCPUs (AMD EPYC)."]}